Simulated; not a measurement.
{"formula": "CuScSeS", "space_group": "C2/m", "property": "elastic stiffness", "method": {"name": "r²SCAN, from the stresses under strains of about 1% with the atoms relaxed, at 0 K", "program": "dft", "known_error": "In our tests of r²SCAN on semiconductors and insulators without moments, the bulk modulus was typically 6% from the measured one (167 crystals), and the shear modulus 4%, mostly too high (57)."}, "notes": ["The constants are the independent ones, in Voigt's notation, with x along a and y in the plane of a and b.", "The first three moduli are a polycrystal's, as Hill's means of Reuss's and Voigt's bounds, and they give the sound speeds and the Debye temperature. The hydrostatic bulk modulus is a single crystal's, in the limit of zero pressure. The minimum conductivity is Cahill's estimate of what vibrations alone would carry in the same solid fully disordered, at high temperature, and isn't the crystal's.", "An elastically stable crystal can still have unstable vibrations.", "The remaining notes are on the crystal's structure and ground state.", "r²SCAN puts Cu's and Ag's filled d levels too high, so such a compound's gap is typically 0.6 to 1.1 eV too narrow, and can close."], "structure": {"cell": {"a": 13.948, "b": 3.779, "c": 6.601, "beta": 115.74}, "sites": [["Cu", "4i", 0.0648, 0, 0.3909], ["Sc", "4i", 0.2534, 0, 0.2649], ["Se", "4i", 0.1269, 0, 0.8069], ["S", "4i", 0.3655, 0, 0.6914]], "relaxed_in": "r²SCAN", "starting_structure": "a calculated one, made by putting other elements into a structure from the Materials Project or the Crystallography Open Database and relaxing it with the learned potential PET-OMat"}, "values": {"bulk_modulus_GPa": 68.5, "shear_modulus_GPa": 34.4, "young_modulus_GPa": 88.3, "poisson_ratio": 0.29, "elastically_stable": true, "elastic_constants_GPa": {"C11": 130, "C12": 49.7, "C13": 47.2, "C22": 149, "C23": 30.3, "C33": 96.3, "C44": 32.6, "C55": 29.8, "C66": 37.1, "C15": 13.0, "C25": -1.5, "C35": -7.9, "C46": -8.3}, "density_g_per_cm3": 4.65, "hydrostatic_bulk_modulus_GPa": 67.0, "bulk_modulus_bounds_GPa": [67.0, 70.0], "shear_modulus_bounds_GPa": [32.2, 36.5], "universal_anisotropy_index": 0.7, "bulk_over_shear_modulus": 1.99, "young_moduli_along_x_y_z_GPa": [88.7, 128, 72.9], "linear_compressibilities_along_x_y_z_per_TPa": [3.33, 4.06, 7.54], "longitudinal_sound_speed_km_per_s": 4.96, "transverse_sound_speed_km_per_s": 2.72, "mean_sound_speed_km_per_s": 3.03, "debye_temperature_K": 335, "minimum_lattice_thermal_conductivity_W_per_m_K": 0.8}, "ground_state": {"method": "r²SCAN", "program": "dft", "energy_above_hull_meV_per_atom": 1, "magnetic_order": "none"}, "run_times": {"this_property": ["r²SCAN relaxation in a fixed cell for the elastic constants, 9 runs (8 atoms, 135 k-points): from 10 s to 26 s (both of those: 5 steps) on 16 vCPUs (AMD EPYC), summing to 2.1 min."]}}